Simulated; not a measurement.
{"material": "ZrOs on 6H-SiC(0001)", "family": "contacts to silicon carbide", "design": {"semiconductor": "6H-SiC", "face": "(0001)", "contact": "ZrOs"}, "name": "ZrOs on 6H-SiC(0001)", "semiconductor": "6H-SiC", "semiconductor_face": "(0001)", "contact": "ZrOs", "contact_structure": "relaxed from COD 1523503", "contact_space_group": "Pm-3m", "spin": "none, so any magnetic order is left out", "terminating_element": null, "segregated_element": null, "method": "Periodic cells of alternating semiconductor and contact, each with two interfaces and its own orientation of the contact, which takes the strain. The learned potential PET-MAD chose each cell's endings and arrangement. Our DFT code then relaxed all but the semiconductor's middle in r²SCAN (PAW, 480 eV). A barrier joins r²SCAN's Fermi level to the bulk's HSE06 band edges through the electrostatic potential in that middle, with spin–orbit coupling in the valence edge. It is the named face's, and the interface energy is the mean of that face's and the opposite one's. The interface energy is against the bulk semiconductor and the strained contact, whose strain energy is the learned potential's, at the chemical potentials given, which are in the middle of any range that is left free, and against the pure element for any added atoms. That with no reservoir has each cell at the potentials that favour it least, of those that the two crystals allow. A relaxation has settled once its forces are under 0.12 eV/Å and the next step promises under 0.03 eV, or once they are under 0.35 eV/Å and two steps have gained under 0.03 eV.", "check_against_measurements": {"summary": "This method failed its comparison with measurements on such contacts. Against 8 published barriers of cleanly laid or reacted contacts on bare 6H-SiC, it was 0.39 eV off (root mean square), and 0.18 eV too high on average. Seven more, on oxygen-covered 3C-SiC, were 0.71 eV too low. Over all 15, the difference between two contacts was 0.51 eV off, which is worse than the 0.41 eV of predicting none, and had the right sign in only 12 of 23 pairs that differ by 0.2 eV or more. Most compounds, and interface energies, are unchecked. The calculated gaps are 0.11 to 0.14 eV under the measured ones in Hara's thesis (Kyoto University). So these values are this method's, and aren't known to be a real contact's.", "properties": {}}, "notes": ["on this polar face the barrier is rough, as the potential's slope in the semiconductor's middle is followed in a straight line to the face", "every interface is clean and at 0 K; the search lets the outer 3 to 4 Å of each crystal mix, which for a reactive metal can take up most or all of the contact, as that may be only 11 Å thick", "the search is short and can miss the lowest arrangement, and the barriers have no image lowering or band bending", "the k-mesh is shifted to leave out the zone's centre, so states at a band's very edge aren't sampled; a negative barrier means that the Fermi level lies in the band, and its size is rough", "VASP supplied the band edges' small steps from the k-mesh to the true extrema, and the spin–orbit shift", "the search could add or remove outer atoms, so the element that meets the contact needn't be the one that usually ends this face"], "electron_barrier_eV": 1.15, "hole_barrier_eV": 1.76, "hse06_band_gap_eV": 2.91, "interface_energy_J_per_m2": 1.95, "interface_energy_with_no_reservoir_J_per_m2": 2.4, "values_are": "means over the cells", "cells_without_a_result": 0, "barrier_standard_error_eV": 0.39, "barrier_standard_error_is": "from these cells' scatter", "chemical_potentials_against_the_elements_eV": {"Si": -0.36, "C": -0.36, "Zr": -0.63, "Os": -0.63}, "cells": [{"contact_face": "(111)", "contact_strains_percent": [-0.3, -0.3], "area_angstrom2": 73.8, "formula": "C71Os23Si76Zr27", "electron_barrier_eV": 1.54, "hole_barrier_eV": 1.37, "interface_energy_J_per_m2": 1.74, "rough_electron_barrier_at_the_opposite_face_eV": 1.85, "k_mesh": [4, 4, 1], "largest_force_eV_per_angstrom": 0.065, "relaxation_settled": true, "thickest_mixed_layer_angstrom": 0.0, "contact_atoms": 50, "contact_atoms_over_3.6_angstrom_from_the_semiconductors": 29, "structure_from_the_learned_potential": {"lattice_angstrom": [[9.23, 0.0, 0.0], [-4.615, 7.993, 0.0], [3.104, -2.674, 33.586]], "species": ["Os", "Os", "Os", "Os", "Zr", "Zr", "Zr", "Zr", "Os", "Os", "Os", "Zr", "Zr", "Zr", "Si", "Si", "Si", "Si", "Si", "Si", "C", "C", "C", "C", "C", "C", "C", "C", "C", "Si", "Si", "Si", "Si", "Si", "Si", "Si", "Si", "Si", "C", "C", "C", "C", "C", "C", "C", "C", "C", "Si", "Si", "Si", "Si", "Si", "Si", "Si", "Si", "Si", "C", "C", "C", "C", "C", "C", "C", "C", "C", "Si", "Si", "Si", "Si", "Si", "Si", "Si", "Si", "Si", "C", "C", "C", "C", "C", "C", "C", "C", "C", "Si", "Si", "Si", "Si", "Si", "Si", "Si", "Si", "Si", "C", "C", "C", "C", "C", "C", "C", "C", "C", "Si", "Si", "Si", "Si", "Si", "Si", "Si", "Si", "Si", "C", "C", "C", "C", "C", "C", "C", "C", "C", "Si", "Si", "Si", "Si", "Si", "Si", "Si", "Si", "Si", "C", "C", "C", "C", "C", "C", "C", "C", "C", "Si", "Si", "Si", "Si", "Si", "Si", "Si", "Si", "Si", "C", "Si", "C", "C", "C", "C", "C", "C", "C", "Si", "Si", "Si", "Si", "Si", "Si", "Zr", "Zr", "Zr", "Zr", "Os", "Os", "Os", "Os", "Zr", "Zr", "Zr", "Zr", "Os", "Os", "Os", "Os", "Zr", "Zr", "Zr", "Zr", "Os", "Os", "Os", "Os", "Zr", "Zr", "Zr", "Zr", "Os", "Os", "Os", "Os", "Zr", "Zr", "Zr", "Zr"], "cartesian_positions_angstrom": [[6.152, -0.001, -13.244], [-0.738, 3.976, -13.116], [1.536, 0.039, -13.113], [3.812, 3.974, -13.116], [3.836, 6.663, -12.325], [6.152, 2.651, -12.32], [-0.762, 6.662, -12.325], [1.536, 2.665, -12.084], [8.266, 1.217, -11.27], [1.537, 5.553, -11.272], [4.038, 1.219, -11.268], [4.282, 4.247, -10.293], [-1.215, 4.25, -10.291], [-3.081, 7.488, -10.292], [2.983, 7.159, -9.867], [6.152, 1.667, -9.864], [0.094, 7.158, -9.867], [0.318, 1.958, -9.513], [1.537, 4.072, -9.514], [2.753, 1.959, -9.512], [-3.077, 7.132, -7.949], [-1.516, 4.427, -7.947], [4.59, 4.427, -7.947], [3.066, 7.109, -7.924], [0.008, 7.11, -7.924], [6.152, 1.765, -7.922], [0.015, 1.785, -7.71], [1.536, 4.422, -7.711], [3.059, 1.786, -7.711], [-3.078, 5.328, -7.398], [6.152, -0.001, -7.269], [-0.034, 5.328, -7.259], [-1.556, 7.964, -7.26], [-1.556, 2.692, -7.259], [-4.6, 7.964, -7.259], [4.629, 2.693, -7.259], [3.108, 5.328, -7.259], [1.536, 2.664, -7.056], [-0.005, -0.012, -5.351], [7.679, 2.667, -5.35], [6.152, 5.329, -5.411], [-1.537, 7.982, -5.351], [1.537, 2.664, -5.234], [-0.009, 5.337, -5.35], [1.537, 7.993, -5.365], [4.625, 2.668, -5.35], [3.083, 5.337, -5.351], [3.077, 7.104, -4.724], [6.152, 1.777, -4.724], [4.628, 4.449, -4.741], [-3.078, 7.089, -4.74], [-0.018, 1.766, -4.708], [-1.553, 4.449, -4.74], [-0.002, 7.105, -4.724], [3.093, 1.766, -4.709], [1.537, 4.461, -4.708], [3.077, 7.105, -2.831], [6.153, 1.776, -2.831], [4.615, 4.441, -2.831], [-3.077, 7.105, -2.831], [0.0, 1.776, -2.831], [-1.538, 4.441, -2.831], [0.0, 7.105, -2.831], [3.077, 1.776, -2.831], [1.538, 4.441, -2.831], [1.538, 6.217, -2.204], [4.615, 0.888, -2.204], [3.077, 3.553, -2.204], [4.615, 6.217, -2.204], [7.692, 0.888, -2.204], [6.153, 3.553, -2.204], [-1.538, 6.217, -2.204], [1.538, 0.888, -2.204], [0.0, 3.553, -2.204], [1.538, 6.217, -0.317], [4.615, 0.888, -0.317], [3.077, 3.553, -0.317], [4.615, 6.217, -0.317], [7.692, 0.888, -0.317], [6.153, 3.553, -0.317], [-1.538, 6.217, -0.317], [1.538, 0.888, -0.317], [0.0, 3.553, -0.317], [0.0, 0.0, 0.314], [7.692, 2.664, 0.314], [6.153, 5.329, 0.314], [-1.538, 7.993, 0.314], [1.538, 2.664, 0.314], [0.0, 5.329, 0.314], [1.538, 7.993, 0.314], [4.615, 2.664, 0.314], [3.077, 5.329, 0.314], [0.0, 0.0, 2.206], [7.692, 2.664, 2.206], [6.153, 5.329, 2.206], [-1.538, 7.993, 2.206], [1.538, 2.664, 2.206], [0.0, 5.329, 2.206], [1.538, 7.993, 2.206], [4.615, 2.664, 2.206], [3.077, 5.329, 2.206], [1.538, 6.217, 2.831], [4.615, 0.888, 2.831], [3.077, 3.553, 2.831], [4.615, 6.217, 2.831], [7.692, 0.888, 2.831], [6.153, 3.553, 2.831], [-1.538, 6.217, 2.831], [1.538, 0.888, 2.831], [0.0, 3.553, 2.831], [1.525, 6.213, 4.726], [4.611, 0.881, 4.722], [3.069, 3.558, 4.736], [4.616, 6.215, 4.716], [7.707, 0.881, 4.695], [6.158, 3.561, 4.722], [-1.535, 6.216, 4.722], [1.542, 0.889, 4.715], [-0.003, 3.567, 4.726], [3.067, 7.095, 5.325], [6.169, 1.768, 5.288], [4.613, 4.446, 5.353], [-3.069, 7.102, 5.34], [0.005, 1.791, 5.325], [-1.536, 4.454, 5.38], [-0.009, 7.097, 5.38], [3.072, 1.776, 5.353], [1.527, 4.447, 5.396], [6.193, 1.754, 7.134], [3.061, 7.087, 7.193], [0.008, 1.801, 7.193], [-3.072, 7.104, 7.211], [4.614, 4.443, 7.257], [3.075, 1.778, 7.257], [-0.018, 7.1, 7.302], [-1.543, 4.462, 7.302], [1.53, 4.447, 7.319], [9.215, 0.01, 7.725], [4.651, 2.644, 7.742], [1.544, 7.993, 7.828], [-1.535, 2.662, 7.829], [3.047, 0.017, 7.932], [6.123, 5.349, 7.933], [3.086, 5.339, 7.934], [1.535, 2.654, 7.934], [-0.006, 5.333, 8.021], [9.165, 0.04, 9.538], [5.634, 2.074, 9.761], [7.529, 2.658, 9.74], [6.079, 0.144, 9.741], [3.053, 5.422, 9.791], [2.987, 0.046, 9.791], [6.07, 5.388, 9.792], [1.449, 2.64, 9.791], [-0.031, 5.346, 10.002], [3.097, 7.21, 10.338], [-3.22, 7.191, 10.339], [-0.08, 1.707, 10.341], [1.761, 4.314, 10.491], [-1.808, 4.375, 10.508], [-0.075, 7.375, 10.509], [2.657, 1.543, 11.524], [4.612, 4.929, 11.53], [6.732, 1.449, 11.924], [0.017, 5.32, 12.212], [-4.605, 7.998, 12.564], [2.312, 3.993, 12.927], [0.012, 7.953, 12.964], [-2.262, 4.008, 12.964], [-2.351, 6.689, 13.665], [2.387, 6.641, 13.713], [0.063, 2.607, 13.714], [4.614, 2.666, 13.843], [4.642, 5.325, 14.666], [2.329, 1.314, 14.682], [6.949, 1.319, 14.728], [0.024, 5.317, 14.873], [-2.273, 3.996, 15.712], [-4.579, 7.981, 15.578], [2.329, 3.982, 15.714], [0.015, 7.971, 15.709], [0.028, 2.633, 16.629], [-2.302, 6.661, 16.603], [4.637, 2.653, 16.623], [2.351, 6.658, 16.612], [4.642, 5.339, 17.559], [6.966, 1.31, 17.566], [0.026, 5.318, 17.589], [2.316, 1.309, 17.571], [-2.263, 3.972, 18.51], [-4.59, 8.004, 18.498], [2.313, 3.971, 18.511], [0.024, 7.983, 18.566], [2.328, 6.658, 19.458], [4.642, 2.642, 19.45], [-2.274, 6.658, 19.459], [0.026, 2.646, 19.548]]}, "structure_relaxed_in_r2scan": {"lattice_angstrom": [[9.23, 0.0, 0.0], [-4.615, 7.993, 0.0], [3.102, -2.677, 33.584]], "species": ["Os", "Os", "Os", "Os", "Zr", "Zr", "Zr", "Zr", "Os", "Os", "Os", "Zr", "Zr", "Zr", "Si", "Si", "Si", "Si", "Si", "Si", "C", "C", "C", "C", "C", "C", "C", "C", "C", "Si", "Si", "Si", "Si", "Si", "Si", "Si", "Si", "Si", "C", "C", "C", "C", "C", "C", "C", "C", "C", "Si", "Si", "Si", "Si", "Si", "Si", "Si", "Si", "Si", "C", "C", "C", "C", "C", "C", "C", "C", "C", "Si", "Si", "Si", "Si", "Si", "Si", "Si", "Si", "Si", "C", "C", "C", "C", "C", "C", "C", "C", "C", "Si", "Si", "Si", "Si", "Si", "Si", "Si", "Si", "Si", "C", "C", "C", "C", "C", "C", "C", "C", "C", "Si", "Si", "Si", "Si", "Si", "Si", "Si", "Si", "Si", "C", "C", "C", "C", "C", "C", "C", "C", "C", "Si", "Si", "Si", "Si", "Si", "Si", "Si", "Si", "Si", "C", "C", "C", "C", "C", "C", "C", "C", "C", "Si", "Si", "Si", "Si", "Si", "Si", "Si", "Si", "Si", "C", "Si", "C", "C", "C", "C", "C", "C", "C", "Si", "Si", "Si", "Si", "Si", "Si", "Zr", "Zr", "Zr", "Zr", "Os", "Os", "Os", "Os", "Zr", "Zr", "Zr", "Zr", "Os", "Os", "Os", "Os", "Zr", "Zr", "Zr", "Zr", "Os", "Os", "Os", "Os", "Zr", "Zr", "Zr", "Zr", "Os", "Os", "Os", "Os", "Zr", "Zr", "Zr", "Zr"], "cartesian_positions_angstrom": [[6.16, -0.0, -13.227], [-0.748, 3.985, -13.142], [1.54, 0.01, -13.132], [3.835, 3.982, -13.138], [3.882, 6.64, -12.274], [6.152, 2.697, -12.284], [-0.797, 6.644, -12.279], [1.536, 2.662, -12.078], [8.27, 1.223, -11.28], [1.539, 5.55, -11.278], [4.039, 1.216, -11.282], [4.239, 4.23, -10.235], [-1.155, 4.227, -10.25], [-3.075, 7.534, -10.23], [2.844, 7.24, -9.845], [6.152, 1.525, -9.844], [0.213, 7.232, -9.843], [0.317, 1.964, -9.515], [1.538, 4.073, -9.513], [2.769, 1.959, -9.515], [-3.076, 7.127, -7.953], [-1.515, 4.429, -7.957], [4.596, 4.431, -7.955], [3.065, 7.113, -7.927], [0.011, 7.112, -7.925], [6.155, 1.764, -7.926], [0.022, 1.786, -7.713], [1.541, 4.418, -7.712], [3.06, 1.787, -7.713], [-3.074, 5.328, -7.387], [6.153, 0.001, -7.242], [-0.031, 5.331, -7.258], [-1.552, 7.964, -7.256], [-1.555, 2.692, -7.259], [-4.601, 7.964, -7.257], [4.635, 2.692, -7.257], [3.11, 5.333, -7.257], [1.541, 2.664, -7.056], [-0.003, -0.011, -5.35], [7.682, 2.668, -5.351], [6.153, 5.33, -5.404], [-1.535, 7.983, -5.35], [1.539, 2.665, -5.235], [-0.008, 5.337, -5.35], [1.538, 7.994, -5.35], [4.626, 2.667, -5.35], [3.086, 5.338, -5.35], [3.079, 7.104, -4.721], [6.154, 1.78, -4.721], [4.629, 4.448, -4.737], [-3.076, 7.09, -4.737], [-0.016, 1.767, -4.708], [-1.553, 4.449, -4.737], [-0.002, 7.103, -4.721], [3.094, 1.767, -4.707], [1.539, 4.46, -4.708], [3.077, 7.105, -2.831], [6.153, 1.776, -2.831], [4.615, 4.441, -2.831], [-3.077, 7.105, -2.831], [0.0, 1.776, -2.831], [-1.538, 4.441, -2.831], [0.0, 7.105, -2.831], [3.077, 1.776, -2.831], [1.538, 4.441, -2.831], [1.538, 6.217, -2.204], [4.615, 0.888, -2.204], [3.077, 3.553, -2.204], [4.615, 6.217, -2.204], [7.692, 0.888, -2.204], [6.153, 3.553, -2.204], [-1.538, 6.217, -2.204], [1.538, 0.888, -2.204], [0.0, 3.553, -2.204], [1.538, 6.217, -0.317], [4.615, 0.888, -0.317], [3.077, 3.553, -0.317], [4.615, 6.217, -0.317], [7.692, 0.888, -0.317], [6.153, 3.553, -0.317], [-1.538, 6.217, -0.317], [1.538, 0.888, -0.317], [0.0, 3.553, -0.317], [0.0, 0.0, 0.314], [7.692, 2.664, 0.314], [6.153, 5.329, 0.314], [-1.538, 7.993, 0.314], [1.538, 2.664, 0.314], [0.0, 5.329, 0.314], [1.538, 7.993, 0.314], [4.615, 2.664, 0.314], [3.077, 5.329, 0.314], [0.0, 0.0, 2.206], [7.692, 2.664, 2.206], [6.153, 5.329, 2.206], [-1.538, 7.993, 2.206], [1.538, 2.664, 2.206], [0.0, 5.329, 2.206], [1.538, 7.993, 2.206], [4.615, 2.664, 2.206], [3.077, 5.329, 2.206], [1.538, 6.217, 2.831], [4.615, 0.888, 2.831], [3.077, 3.553, 2.831], [4.615, 6.217, 2.831], [7.692, 0.888, 2.831], [6.153, 3.553, 2.831], [-1.538, 6.217, 2.831], [1.538, 0.888, 2.831], [0.0, 3.553, 2.831], [1.524, 6.212, 4.726], [4.611, 0.881, 4.722], [3.071, 3.556, 4.736], [4.615, 6.216, 4.718], [7.705, 0.882, 4.694], [6.158, 3.558, 4.722], [-1.535, 6.216, 4.725], [1.541, 0.888, 4.718], [-0.004, 3.567, 4.726], [3.064, 7.096, 5.325], [6.168, 1.767, 5.291], [4.614, 4.443, 5.352], [-3.069, 7.101, 5.344], [0.003, 1.792, 5.326], [-1.538, 4.452, 5.378], [-0.008, 7.099, 5.379], [3.074, 1.776, 5.352], [1.529, 4.445, 5.39], [6.192, 1.754, 7.136], [3.057, 7.088, 7.196], [0.005, 1.8, 7.196], [-3.075, 7.104, 7.218], [4.611, 4.442, 7.253], [3.074, 1.78, 7.253], [-0.018, 7.101, 7.304], [-1.544, 4.458, 7.304], [1.529, 4.447, 7.315], [9.213, 0.009, 7.728], [4.652, 2.644, 7.756], [1.54, 7.999, 7.838], [-1.541, 2.66, 7.838], [3.046, 0.02, 7.927], [6.121, 5.346, 7.927], [3.086, 5.338, 7.927], [1.535, 2.652, 7.926], [-0.008, 5.333, 8.007], [9.158, 0.04, 9.536], [5.597, 2.101, 9.823], [7.514, 2.664, 9.75], [6.061, 0.156, 9.751], [3.045, 5.422, 9.797], [2.982, 0.043, 9.799], [6.07, 5.388, 9.801], [1.441, 2.643, 9.794], [-0.032, 5.348, 10.026], [3.082, 7.218, 10.327], [-3.232, 7.196, 10.357], [-0.09, 1.712, 10.329], [1.755, 4.31, 10.511], [-1.807, 4.379, 10.528], [-0.086, 7.372, 10.53], [2.627, 1.533, 11.529], [4.596, 4.956, 11.522], [6.758, 1.427, 11.92], [0.019, 5.321, 12.231], [-4.599, 7.994, 12.547], [2.302, 4.004, 12.938], [0.04, 7.938, 12.983], [-2.232, 3.992, 12.978], [-2.354, 6.689, 13.7], [2.414, 6.645, 13.737], [0.066, 2.589, 13.736], [4.634, 2.657, 13.82], [4.651, 5.303, 14.702], [2.35, 1.32, 14.711], [6.939, 1.323, 14.769], [0.03, 5.314, 14.879], [-2.274, 3.992, 15.728], [-4.58, 7.977, 15.639], [2.34, 3.979, 15.724], [0.024, 7.968, 15.727], [0.032, 2.632, 16.652], [-2.293, 6.654, 16.625], [4.644, 2.648, 16.65], [2.355, 6.65, 16.629], [4.642, 5.328, 17.592], [6.964, 1.308, 17.59], [0.035, 5.311, 17.606], [2.328, 1.308, 17.584], [-2.269, 3.974, 18.518], [-4.584, 7.988, 18.503], [2.332, 3.972, 18.522], [0.027, 7.978, 18.582], [2.329, 6.653, 19.486], [4.65, 2.64, 19.483], [-2.273, 6.648, 19.479], [0.031, 2.646, 19.547]]}}, {"contact_face": "(111)", "contact_strains_percent": [1.6, 1.6], "area_angstrom2": 57.4, "formula": "C56Os19Si63Zr20", "electron_barrier_eV": 0.76, "hole_barrier_eV": 2.15, "interface_energy_J_per_m2": 2.16, "rough_electron_barrier_at_the_opposite_face_eV": 1.5, "k_mesh": [4, 4, 1], "largest_force_eV_per_angstrom": 0.057, "relaxation_settled": true, "thickest_mixed_layer_angstrom": 0.9, "contact_atoms": 39, "contact_atoms_over_3.6_angstrom_from_the_semiconductors": 22, "structure_from_the_learned_potential": {"lattice_angstrom": [[-1.538, 7.993, 0.0], [-6.153, -5.329, 0.0], [1.723, 3.43, 34.586]], "species": ["Os", "Os", "Os", "Zr", "Zr", "Zr", "Os", "Os", "Os", "Si", "Zr", "Zr", "Si", "Si", "Si", "Si", "Si", "C", "C", "C", "C", "C", "C", "C", "Si", "Si", "Si", "Si", "Si", "Si", "Si", "C", "C", "C", "C", "C", "C", "C", "Si", "Si", "Si", "Si", "Si", "Si", "Si", "C", "C", "C", "C", "C", "C", "C", "Si", "Si", "Si", "Si", "Si", "Si", "Si", "C", "C", "C", "C", "C", "C", "C", "Si", "Si", "Si", "Si", "Si", "Si", "Si", "C", "C", "C", "C", "C", "C", "C", "Si", "Si", "Si", "Si", "Si", "Si", "Si", "C", "C", "C", "C", "C", "C", "C", "Si", "Si", "Si", "Si", "Si", "Si", "Si", "C", "C", "C", "C", "C", "C", "C", "Si", "Si", "Si", "Si", "Si", "Si", "Si", "C", "C", "C", "C", "C", "C", "C", "Si", "Si", "Si", "Si", "Si", "Si", "Si", "Os", "Si", "Zr", "Zr", "Zr", "Os", "Os", "Os", "Zr", "Zr", "Zr", "Os", "Os", "Os", "Zr", "Zr", "Zr", "Os", "Os", "Os", "Zr", "Zr", "Zr", "Os", "Os", "Os", "Zr", "Zr", "Zr"], "cartesian_positions_angstrom": [[-5.296, -2.544, -13.464], [-3.783, 1.874, -13.28], [-2.229, 6.362, -13.302], [-1.189, 0.978, -12.494], [-4.167, 4.548, -12.437], [-5.894, 0.224, -12.347], [-3.435, -0.863, -11.532], [-1.601, 3.521, -11.577], [-6.288, 3.096, -11.293], [-5.317, -2.407, -11.153], [-3.371, 1.821, -10.324], [-2.709, 6.763, -10.244], [-4.741, 4.541, -9.855], [-0.442, 1.492, -9.781], [-1.042, 4.637, -9.628], [-6.122, 1.484, -9.59], [-4.751, -0.516, -9.579], [-4.643, 4.45, -7.943], [-1.521, -0.906, -7.919], [-6.195, -3.569, -7.914], [-3.091, 1.785, -7.928], [-1.493, 4.433, -7.816], [-4.596, -0.87, -7.774], [-6.152, 1.765, -7.756], [-4.645, -2.673, -7.277], [-3.021, 0.02, -7.28], [-3.076, 5.345, -7.286], [-1.577, 2.643, -7.265], [-4.591, 2.658, -7.26], [-0.031, -0.021, -7.242], [-6.137, -0.002, -7.112], [-4.624, -2.675, -5.371], [-6.153, -0.001, -5.274], [-3.067, 0.004, -5.355], [-4.61, 2.674, -5.353], [-0.005, 0.002, -5.342], [-1.541, 2.661, -5.356], [-3.084, 5.323, -5.37], [-6.16, -3.554, -4.723], [-1.551, 4.432, -4.714], [-4.599, -0.893, -4.718], [-6.152, 1.791, -4.711], [-1.541, -0.89, -4.728], [-3.076, 1.774, -4.726], [-4.617, 4.441, -4.728], [-6.153, -3.553, -2.831], [-1.538, 4.441, -2.831], [-4.615, -0.888, -2.831], [-6.153, 1.776, -2.831], [-1.538, -0.888, -2.831], [-3.077, 1.776, -2.831], [-4.615, 4.441, -2.831], [-1.538, 0.888, -2.204], [-3.077, 3.553, -2.204], [-6.153, -1.776, -2.204], [-1.538, 6.217, -2.204], [-3.077, -1.776, -2.204], [-4.615, 0.888, -2.204], [-6.153, 3.553, -2.204], [-1.538, 0.888, -0.317], [-3.077, 3.553, -0.317], [-6.153, -1.776, -0.317], [-1.538, 6.217, -0.317], [-3.077, -1.776, -0.317], [-4.615, 0.888, -0.317], [-6.153, 3.553, -0.317], [-4.615, -2.664, 0.314], [-6.153, 0.0, 0.314], [-3.077, 0.0, 0.314], [-4.615, 2.664, 0.314], [0.0, 0.0, 0.314], [-1.538, 2.664, 0.314], [-3.077, 5.329, 0.314], [-4.615, -2.664, 2.206], [-6.153, 0.0, 2.206], [-3.077, 0.0, 2.206], [-4.615, 2.664, 2.206], [0.0, 0.0, 2.206], [-1.538, 2.664, 2.206], [-3.077, 5.329, 2.206], [-1.538, 0.888, 2.831], [-3.077, 3.553, 2.831], [-6.153, -1.776, 2.831], [-1.538, 6.217, 2.831], [-3.077, -1.776, 2.831], [-4.615, 0.888, 2.831], [-6.153, 3.553, 2.831], [-1.534, 0.887, 4.728], [-3.08, 3.55, 4.728], [-6.154, -1.772, 4.728], [-1.543, 6.223, 4.724], [-3.076, -1.775, 4.723], [-4.617, 0.881, 4.724], [-6.145, 3.556, 4.724], [-6.142, -3.549, 5.339], [-1.547, 4.449, 5.339], [-4.61, -0.894, 5.352], [-6.153, 1.777, 5.338], [-1.546, -0.889, 5.353], [-3.079, 1.766, 5.339], [-4.611, 4.449, 5.352], [-6.154, 1.778, 7.229], [-6.135, -3.547, 7.233], [-3.082, 1.759, 7.234], [-1.552, 4.456, 7.234], [-4.607, 4.459, 7.261], [-4.605, -0.902, 7.26], [-1.557, -0.888, 7.262], [-1.538, 2.665, 7.789], [-4.611, 2.68, 7.836], [-0.014, -0.002, 7.836], [-6.144, -0.009, 7.835], [-3.08, 5.345, 7.911], [-4.601, -2.666, 7.912], [-3.088, -0.009, 7.913], [-1.54, 2.664, 9.635], [-4.613, 2.695, 9.715], [-0.027, -0.009, 9.717], [-6.131, -0.018, 9.715], [-3.075, 5.355, 9.884], [-4.594, -2.676, 9.88], [-3.101, -0.01, 9.886], [-6.155, 1.777, 10.243], [-1.492, 4.416, 10.292], [-6.196, -3.578, 10.293], [-3.082, 1.83, 10.294], [-4.581, 4.387, 10.55], [-1.507, -0.828, 10.552], [-4.683, -0.891, 10.554], [-1.538, 2.662, 11.986], [-6.128, 1.743, 12.472], [-5.038, -3.372, 12.796], [-2.275, 5.307, 12.788], [-3.445, 0.701, 12.794], [-5.697, -0.763, 13.669], [-4.178, 3.43, 13.679], [-0.885, -0.014, 13.686], [-1.534, 2.661, 14.665], [-3.074, -1.783, 14.692], [-6.155, 1.774, 14.922], [-5.119, -3.516, 15.594], [-2.086, 5.31, 15.592], [-3.555, 0.858, 15.585], [-4.08, 3.564, 16.525], [-5.642, -0.914, 16.527], [-1.039, 0.008, 16.53], [-1.539, 2.664, 17.484], [-3.073, -1.781, 17.479], [-6.153, 1.779, 17.536], [-5.12, -3.538, 18.428], [-2.062, 5.322, 18.432], [-3.576, 0.882, 18.388], [-4.105, 3.568, 19.402], [-5.64, -0.892, 19.353], [-1.015, -0.009, 19.369], [-1.553, 2.676, 20.249], [-3.049, -1.776, 20.298], [-6.14, 1.787, 20.241]]}, "structure_relaxed_in_r2scan": {"lattice_angstrom": [[-1.538, 7.993, 0.0], [-6.153, -5.329, 0.0], [1.734, 3.444, 34.692]], "species": ["Os", "Os", "Os", "Zr", "Zr", "Zr", "Os", "Os", "Os", "Si", "Zr", "Zr", "Si", "Si", "Si", "Si", "Si", "C", "C", "C", "C", "C", "C", "C", "Si", "Si", "Si", "Si", "Si", "Si", "Si", "C", "C", "C", "C", "C", "C", "C", "Si", "Si", "Si", "Si", "Si", "Si", "Si", "C", "C", "C", "C", "C", "C", "C", "Si", "Si", "Si", "Si", "Si", "Si", "Si", "C", "C", "C", "C", "C", "C", "C", "Si", "Si", "Si", "Si", "Si", "Si", "Si", "C", "C", "C", "C", "C", "C", "C", "Si", "Si", "Si", "Si", "Si", "Si", "Si", "C", "C", "C", "C", "C", "C", "C", "Si", "Si", "Si", "Si", "Si", "Si", "Si", "C", "C", "C", "C", "C", "C", "C", "Si", "Si", "Si", "Si", "Si", "Si", "Si", "C", "C", "C", "C", "C", "C", "C", "Si", "Si", "Si", "Si", "Si", "Si", "Si", "Os", "Si", "Zr", "Zr", "Zr", "Os", "Os", "Os", "Zr", "Zr", "Zr", "Os", "Os", "Os", "Zr", "Zr", "Zr", "Os", "Os", "Os", "Zr", "Zr", "Zr", "Os", "Os", "Os", "Zr", "Zr", "Zr"], "cartesian_positions_angstrom": [[-5.289, -2.564, -13.436], [-3.756, 1.844, -13.332], [-2.25, 6.331, -13.327], [-1.201, 0.942, -12.453], [-4.167, 4.501, -12.42], [-5.901, 0.24, -12.348], [-3.412, -0.83, -11.559], [-1.663, 3.535, -11.596], [-6.327, 3.139, -11.267], [-5.345, -2.368, -11.105], [-3.361, 1.81, -10.308], [-2.728, 6.664, -10.233], [-4.779, 4.484, -9.832], [-0.423, 1.422, -9.755], [-0.976, 4.6, -9.652], [-6.108, 1.494, -9.592], [-4.726, -0.521, -9.588], [-4.653, 4.449, -7.935], [-1.522, -0.904, -7.927], [-6.196, -3.58, -7.906], [-3.094, 1.784, -7.929], [-1.483, 4.434, -7.839], [-4.596, -0.868, -7.769], [-6.156, 1.751, -7.753], [-4.649, -2.671, -7.273], [-3.025, 0.02, -7.273], [-3.074, 5.342, -7.295], [-1.575, 2.638, -7.272], [-4.597, 2.651, -7.259], [-0.032, -0.029, -7.235], [-6.137, -0.006, -7.116], [-4.623, -2.671, -5.364], [-6.152, -0.001, -5.274], [-3.064, 0.005, -5.35], [-4.611, 2.673, -5.35], [-0.004, 0.002, -5.338], [-1.538, 2.664, -5.358], [-3.08, 5.322, -5.372], [-6.159, -3.553, -4.725], [-1.548, 4.433, -4.717], [-4.599, -0.891, -4.719], [-6.152, 1.789, -4.712], [-1.54, -0.889, -4.728], [-3.072, 1.777, -4.727], [-4.616, 4.44, -4.732], [-6.153, -3.553, -2.831], [-1.538, 4.441, -2.831], [-4.615, -0.888, -2.831], [-6.153, 1.776, -2.831], [-1.538, -0.888, -2.831], [-3.077, 1.776, -2.831], [-4.615, 4.441, -2.831], [-1.538, 0.888, -2.204], [-3.077, 3.553, -2.204], [-6.153, -1.776, -2.204], [-1.538, 6.217, -2.204], [-3.077, -1.776, -2.204], [-4.615, 0.888, -2.204], [-6.153, 3.553, -2.204], [-1.538, 0.888, -0.317], [-3.077, 3.553, -0.317], [-6.153, -1.776, -0.317], [-1.538, 6.217, -0.317], [-3.077, -1.776, -0.317], [-4.615, 0.888, -0.317], [-6.153, 3.553, -0.317], [-4.615, -2.664, 0.314], [-6.153, 0.0, 0.314], [-3.077, 0.0, 0.314], [-4.615, 2.664, 0.314], [0.0, 0.0, 0.314], [-1.538, 2.664, 0.314], [-3.077, 5.329, 0.314], [-4.615, -2.664, 2.206], [-6.153, 0.0, 2.206], [-3.077, 0.0, 2.206], [-4.615, 2.664, 2.206], [0.0, 0.0, 2.206], [-1.538, 2.664, 2.206], [-3.077, 5.329, 2.206], [-1.538, 0.888, 2.831], [-3.077, 3.553, 2.831], [-6.153, -1.776, 2.831], [-1.538, 6.217, 2.831], [-3.077, -1.776, 2.831], [-4.615, 0.888, 2.831], [-6.153, 3.553, 2.831], [-1.534, 0.887, 4.725], [-3.08, 3.551, 4.723], [-6.15, -1.775, 4.725], [-1.546, 6.227, 4.72], [-3.075, -1.774, 4.725], [-4.621, 0.88, 4.72], [-6.143, 3.551, 4.718], [-6.136, -3.556, 5.335], [-1.543, 4.453, 5.328], [-4.609, -0.893, 5.358], [-6.156, 1.775, 5.345], [-1.545, -0.885, 5.362], [-3.085, 1.763, 5.331], [-4.613, 4.448, 5.351], [-6.154, 1.776, 7.241], [-6.128, -3.559, 7.217], [-3.093, 1.758, 7.209], [-1.548, 4.462, 7.203], [-4.614, 4.451, 7.252], [-4.608, -0.895, 7.269], [-1.552, -0.886, 7.279], [-1.539, 2.664, 7.726], [-4.608, 2.677, 7.852], [-0.006, 0.001, 7.873], [-6.154, -0.012, 7.856], [-3.078, 5.327, 7.903], [-4.608, -2.669, 7.911], [-3.086, 0.005, 7.923], [-1.543, 2.662, 9.53], [-4.601, 2.682, 9.731], [-0.01, 0.004, 9.774], [-6.165, -0.023, 9.738], [-3.081, 5.313, 9.852], [-4.621, -2.666, 9.879], [-3.089, 0.01, 9.906], [-6.139, 1.768, 10.301], [-1.511, 4.336, 10.347], [-6.266, -3.526, 10.356], [-3.02, 1.882, 10.356], [-4.605, 4.398, 10.509], [-1.513, -0.887, 10.499], [-4.682, -0.878, 10.513], [-1.494, 2.685, 12.244], [-5.68, 1.578, 12.507], [-5.06, -3.474, 12.921], [-2.17, 5.37, 12.892], [-3.198, 0.485, 12.696], [-5.588, -0.841, 13.765], [-4.12, 3.46, 13.765], [-0.927, 0.007, 13.986], [-1.536, 2.647, 14.779], [-3.058, -1.811, 14.821], [-6.171, 1.778, 14.962], [-5.084, -3.541, 15.703], [-2.06, 5.312, 15.698], [-3.564, 0.858, 15.686], [-4.069, 3.536, 16.645], [-5.631, -0.908, 16.636], [-1.039, 0.004, 16.688], [-1.52, 2.66, 17.603], [-3.065, -1.798, 17.595], [-6.136, 1.777, 17.631], [-5.105, -3.549, 18.537], [-2.046, 5.312, 18.548], [-3.576, 0.871, 18.496], [-4.087, 3.55, 19.505], [-5.612, -0.904, 19.456], [-0.999, -0.016, 19.48], [-1.535, 2.658, 20.369], [-3.045, -1.778, 20.43], [-6.113, 1.772, 20.368]]}}], "notes_on_the_results": {"notes": ["the search could add or remove atoms at the chemical potentials given, as if from a reservoir, and the interface energy includes what that gained; had the two crystals been their only source, with pure elements left over, the same cells would give 2.40 J/m², or less if those elements reacted in turn"]}, "run_times": ["structure search with the learned potential PET-MAD, 2 runs (158 to 197 atoms): 578 to 949 s each on 16 vCPUs (AMD EPYC, Intel Xeon).", "r²SCAN relaxation in our DFT code, 2 runs (158 to 197 atoms): 235 to 238 s each on 16 vCPUs (AMD EPYC).", "r²SCAN single point in our DFT code (197 atoms): 854 s on 16 vCPUs (AMD EPYC).", "r²SCAN single point in our DFT code (158 atoms): 112 s on 16 vCPUs (AMD EPYC)."]}